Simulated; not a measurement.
{"formula": "MgCo6As2P2", "space_group": "Amm2", "property": "band gap", "method": {"name": "HSE06, without phonons or spin–orbit coupling", "program": "dft", "known_error": "In our tests HSE06 closed several narrow gaps, of up to 0.3 eV, and an optical one of 0.75 eV. A zero can also be false where the real crystal has a lower symmetry."}, "notes": ["The run keeps the crystal's symmetry, so it could miss a gap that needs orbitals or charges to order.", "The remaining notes are on the crystal's structure and ground state.", "r²SCAN puts the magnetic metals Cr, Fe and Co too low in energy beside many of their compounds, so one that has been made can seem unstable, most of all where that element is among its competing phases.", "r²SCAN can give a metal moments that are too large, or that the real one lacks, and can choose the wrong order."], "caution": "Some of these results are doubtful; see the notes after them.", "structure": {"cell": {"a": 3.412, "b": 6.688, "c": 11.555}, "sites": [["Mg", "2a", 0, 0, 0], ["Co", "2a", 0, 0, 0.4688], ["Co", "2b", 0.5, 0, 0.8154], ["Co", "4d", 0, 0.2, 0.2833], ["Co", "4e", 0.5, 0.1992, 0.602], ["As", "2a", 0, 0, 0.6751], ["As", "2b", 0.5, 0, 0.1906], ["P", "4e", 0.5, 0.2223, 0.4155]], "relaxed_in": "r²SCAN", "starting_structure": "a calculated one from the Open Quantum Materials Database"}, "values": {"band_gap_eV": 0.0, "sizes_of_the_largest_moments_within_atomic_spheres_μB": {"Co": 1.44}}, "ground_state": {"method": "r²SCAN", "program": "dft", "energy_above_hull_meV_per_atom": 88, "band_gap_eV": 0.0, "magnetic_order": "ferromagnetic"}, "notes_on_the_results": {"notes": ["Neither spin has a gap at the Fermi level in HSE06.", "HSE06's result is from a start with a U on the d or f orbitals (but none in the result), which ends 1 meV per atom below the usual start, with no atom moved.", "The moments change markedly in HSE06: one on Co is 1.05 μB, against 0.29 μB in r²SCAN.", "HSE06's run for the gap ends with other moments than the ground state's: the net moment per formula unit goes from 2.47 to 2.95 μB and some moments are opposed to the others."]}, "run_times": {"this_property": ["HSE06 single point with band energies, 2 runs (11 atoms, 128 k-points, bands at 9 k-points, spin-polarised): 2.4 to 4.2 min each on 16 vCPUs (Intel Xeon).", "HSE06 single point (11 atoms, 128 k-points, spin-polarised): 2.1 min on 16 vCPUs (Intel Xeon).", "Together these used 2.3 vCPU-hours."]}}